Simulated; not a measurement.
{"series": "Loss of nPr from MMe(nPr) as a radical, in the gas", "what_changes": "the central atom, M", "about": "These values are gathered from the members' own records, and the series may have further members that aren't given here. A pair of members is compared in the methods that have both. The methods disagree on it if two put it in opposite orders, each by more than any stated margin, and it's otherwise too close to tell if one is within that margin. Signs are counted likewise. A percentage is null where the mean size is within the margin. Agreement between methods doesn't show that they're right.", "quantities": [{"quantity": "the reaction's enthalpy at 298 K, in kJ/mol", "methods_and_checks": ["Single points, in Gaussian bases, on PBE0-D3(BJ) structures, with shared vibrational and spin–orbit terms. CCSD(T) is in a triple-zeta basis, with MP2's correction to quadruple zeta. A member may never have been made. The check that follows covers only the members that are marked as within it. On 36 measured main-group bond enthalpies (nearly all to H, halogens or alkyls, and none of them to Ga or In), ωB97M-V is off by a mean of 10 kJ/mol (3.1%), and passes the marks that were set beforehand."], "members": [{"member": "ZnMe(nPr)", "note": "Bonds like this one missed the check: ωB97M-V puts the first bonds of ZnEt2, CdMe2 and HgMe2 15 to 26% over their measured values, and CCSD(T) is high too.", "ωB97M-V": 285.8, "PBE0-D3(BJ)": 271.5, "r²SCAN-D4": 262.8, "ωB97M(2)": 293.6, "CCSD(T)": 301.9}, {"member": "SeMe(nPr)", "note": "It's within the check.", "ωB97M-V": 252.8, "PBE0-D3(BJ)": 251.8, "r²SCAN-D4": 236.1, "ωB97M(2)": 264.2, "CCSD(T)": 260.0}, {"member": "TeMe(nPr)", "note": "It's within the check. TeMe has a degenerate ground state, whose spin–orbit lowering (about 22 kJ/mol to first order) is treated only roughly, and may be missed in part or wholly. Every method shares that error.", "ωB97M-V": 209.3, "PBE0-D3(BJ)": 209.3, "r²SCAN-D4": 192.1, "ωB97M(2)": 220.6, "CCSD(T)": 217.7}], "agreement": {"margin": 4.0, "all methods": {"on_each_member's_sign": {"agree": 3, "disagree": 0}, "on_each_pair's_order": {"agree": 3, "disagree": 0}}, "PBE0-D3(BJ) against ωB97M-V": {"on_each_member's_sign": {"agree": 3, "disagree": 0}, "on_each_pair's_order": {"agree": 3, "disagree": 0}, "mean_difference": -5.1, "mean_absolute_difference_as_percent_of_the_mean_size": 2.0, "mean_absolute_difference_in_changes_between_members_as_percent_of_their_mean_size": 18.7}, "r²SCAN-D4 against ωB97M-V": {"on_each_member's_sign": {"agree": 3, "disagree": 0}, "on_each_pair's_order": {"agree": 3, "disagree": 0}, "mean_difference": -19.0, "mean_absolute_difference_as_percent_of_the_mean_size": 7.6, "mean_absolute_difference_in_changes_between_members_as_percent_of_their_mean_size": 8.2}, "ωB97M(2) against ωB97M-V": {"on_each_member's_sign": {"agree": 3, "disagree": 0}, "on_each_pair's_order": {"agree": 3, "disagree": 0}, "mean_difference": 10.2, "mean_absolute_difference_as_percent_of_the_mean_size": 4.1, "mean_absolute_difference_in_changes_between_members_as_percent_of_their_mean_size": 4.7}, "CCSD(T) against ωB97M-V": {"on_each_member's_sign": {"agree": 3, "disagree": 0}, "on_each_pair's_order": {"agree": 3, "disagree": 0}, "mean_difference": 10.6, "mean_absolute_difference_as_percent_of_the_mean_size": 4.2, "mean_absolute_difference_in_changes_between_members_as_percent_of_their_mean_size": 11.6}}}, {"quantity": "the length of the bond that breaks, in Å", "methods_and_checks": ["Relaxed in PBE0-D3(BJ), in the DFT code. On 33 measured gas-phase bond lengths, PBE0-D3(BJ) is off by a mean of 0.009 Å (0.5%), and passes the marks that were set beforehand."], "members": [{"member": "ZnMe(nPr)", "PBE0-D3(BJ)": 1.942}, {"member": "SeMe(nPr)", "PBE0-D3(BJ)": 1.953}, {"member": "TeMe(nPr)", "PBE0-D3(BJ)": 2.151}]}]}